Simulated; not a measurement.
{"formula": "MgPtZn", "space_group": "Imma", "property": "orbital make-up of the electronic states", "method": {"name": "r²SCAN, with Löwdin's projections of the states", "program": "our DFT code", "known_error": "In our tests on 61 crystals, our DFT code and VASP agreed within 0.05 eV on a centre and 1 point on a share nine times in ten, but another choice of orbitals often changes a share by 10 to 60% of itself, and typically moves a centre by 0.1 eV, or by 0.3 for an early metal's d and 0.7 for a metal's p."}, "notes": ["Our DFT code projects the states on free atoms' orbitals, made orthogonal by Löwdin's method, and our own script averages over energy, so counts and shares are approximate.", "A shell's centre is the mean energy of the middle 80% of its filled states, over all its element's atoms, and its marks are the means around their 10% and 90% points. Its count includes its share of the bonds, so a formally empty shell has one too.", "In our tests against measurement (in arXiv:1505.05245 and arXiv:2007.11150), r²SCAN put the d states of Zn and Cd 1.6 to 3.2 eV too high.", "Energies are from the Fermi level, and states are counted down to −12 eV, or −17 for Zn 3d. A shell may have gaps between its marks, so its centre is a mean and needn't be a level. Weight in a distant band can pull a mark far out, and the centre too.", "Densities of states are of both spins, and are converged to about 5%, except beside narrow peaks and in dips. Those at the Fermi level are averaged over about 0.1 eV, so beside a steep edge they take in its tail.", "These states are calculated without spin–orbit coupling, which would split Pt 5d."], "caution": "Some of these results are doubtful; see the notes after them.", "structure": {"cell": {"a": 4.965, "b": 5.516, "c": 7.039}, "sites": [["Mg", "4e", 0, 0.25, 0.6345], ["Pt", "4a", 0, 0, 0], ["Zn", "4c", 0.25, 0.25, 0.25]], "relaxed_in": "r²SCAN", "starting_structure": "a guess, made by putting other elements into another crystal's structure, and relaxing or resizing it with learned potentials"}, "values": {"filled_shells": {"Pt 5d": {"electrons_per_atom": 9.4, "centre_eV": -3.56, "lower_mark_eV": -5.6, "upper_mark_eV": -1.8}, "Zn 3d": {"electrons_per_atom": 10.0, "centre_eV": -7.65, "lower_mark_eV": -8.2, "upper_mark_eV": -6.9}}, "states_at_the_fermi_level_per_eV_per_atom": 0.29, "mean_states_per_eV_per_atom_in_ranges_from_the_fermi_level": {"−1.5 to 0 eV": 0.31, "−0.3 to 0 eV": 0.29, "0 to 0.3 eV": 0.27, "0 to 1.5 eV": 0.28}, "shares_at_the_fermi_level_percent": {"Pt 5d": 19, "Zn 3d": 1, "the rest": 80}, "states_at_the_fermi_level_per_eV_per_atom_of_its_element": {"Pt 5d": 0.17, "Zn 3d": 0.01}}, "ground_state": {"method": "r²SCAN", "program": "our DFT code", "energy_above_hull_meV_per_atom": 0, "magnetic_order": "none"}, "notes_on_the_results": {"notes": ["Within 1.5 eV of the Fermi level the density of states, per eV and atom and averaged over about 0.1 eV, is highest (0.44) at the lower end of that range. Within 1.5 eV of the Fermi level it is lowest (0.23) at the upper end of that range.", "The rest of the states lies in shells that aren't named, such as most elements' outer s, or in no orbital, as between the atoms. At the Fermi level it is so large that the named shells are a poor description. Most metals' empty p shells aren't projected on, so their neighbours' counts and shares take in part of that weight.", "The remaining notes are on the crystal's structure and ground state.", "Learned potentials relaxed some other structures of this formula and put them higher, and DFT didn't calculate them, so one may still be lower."]}, "run_times": {"this_property": ["Our DFT code, r²SCAN single point with density of states (6 atoms, 9×9×9 k-mesh, 16×16×16 k-mesh for the density of states): 16 s on 16 vCPUs (AMD EPYC)."]}}